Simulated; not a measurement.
{"formula": "La2Rh3In5", "space_group": "Cmc2_1", "property": "Bader charges", "method": {"name": "r²SCAN, with Bader's analysis of the density", "program": "our DFT code", "known_error": "In our tests on over 100 crystals, our DFT code's and VASP's mean charges of an element differed by 0.01 e in the median, and by about 0.3 e at most, in perchlorates, where our DFT code's match a calculation with all the electrons."}, "notes": ["Sites are numbered by element in the order of the structure's list, and are given only where an element's atoms differ by 0.05 e or more.", "A Bader charge is not an oxidation state: in a salt it's usually smaller, and in an alloy it also counts how the atoms share the space.", "Our own script averages the atoms' charges, and gives any maximum of the density on a bond between two like atoms of a non-metal or metalloid to those atoms.", "Electrons between the atoms, as in an electride, count as an atom's unless the density has a maximum there."], "values": {"mean_charges_e": {"La": 1.42, "Rh": -1.15, "In": 0.12}, "charges_of_unlike_sites_e": {"Rh1": -1.15, "Rh2": -1.11, "Rh3": -1.2, "In1": 0.06, "In2": 0.18, "In3": 0.05, "In4": 0.25, "In5": 0.07}, "mean_basin_volumes_Å3": {"La": 22.1, "Rh": 23.2, "In": 21.8}}, "structure": {"cell": {"a": 4.527, "b": 26.593, "c": 7.4}, "sites": [["La", "4a", 0, 0.0294, 0], ["La", "4a", 0, 0.3251, 0.1011], ["Rh", "4a", 0, 0.1077, 0.7742], ["Rh", "4a", 0, 0.2683, 0.6127], ["Rh", "4a", 0, 0.4531, 0.7884], ["In", "4a", 0, 0.0974, 0.3939], ["In", "4a", 0, 0.2059, 0.9109], ["In", "4a", 0, 0.2105, 0.3068], ["In", "4a", 0, 0.3703, 0.5534], ["In", "4a", 0, 0.4482, 0.1687]], "relaxed_in": "r²SCAN", "starting_structure": "a calculated one from the Alexandria database"}, "ground_state": {"method": "r²SCAN", "program": "our DFT code", "energy_above_hull_meV_per_atom": 40, "magnetic_order": "none"}, "run_times": {"this_property": ["Our DFT code, r²SCAN single point with Bader charges (20 atoms, 288 k-points): 88 s on 16 vCPUs (Intel Xeon)."]}}